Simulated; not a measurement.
{"formula": "RbGeB3O7", "space_group": "Pna2_1", "property": "band gap under pressure", "method": {"name": "r²SCAN, from cells of slightly less and more volume with the shape and atoms relaxed, at 0 K", "program": "dft", "known_error": "In our tests of r²SCAN on nine mostly stiff crystals without moments, the gap's dE/d ln V was on average 1.0 eV from the measured one and its dE/dP 7 meV per GPa, though a soft crystal's error per GPa can be many times that."}, "notes": ["The remaining notes are on the crystal's structure and ground state.", "The gap in r²SCAN is typically 20 to 30% too narrow, by our tests."], "values": {"gap_slope_with_pressure_meV_per_GPa": 97.6, "gap_slope_with_log_volume_eV": -3.01, "least_direct_gap_slope_with_log_volume_eV": -3.01, "hydrostatic_bulk_modulus_GPa": 30.8}, "structure": {"cell": {"a": 9.402, "b": 9.477, "c": 6.974}, "sites": [["Rb", "4a", 0.0166, 0.1729, 0], ["Ge", "4a", 0.241, 0.6007, 0.0175], ["B", "4a", 0.026, 0.2756, 0.5524], ["B", "4a", 0.1506, 0.4254, 0.3113], ["B", "4a", 0.1763, 0.4829, 0.6427], ["O", "4a", 0.0616, 0.3187, 0.3554], ["O", "4a", 0.0861, 0.1353, 0.5916], ["O", "4a", 0.0846, 0.3799, 0.6922], ["O", "4a", 0.1273, 0.7374, 0.0771], ["O", "4a", 0.1916, 0.4385, 0.1229], ["O", "4a", 0.2037, 0.5151, 0.4503], ["O", "4a", 0.2511, 0.0669, 0.2691]], "relaxed_in": "r²SCAN", "starting_structure": "a measured one from the Crystallography Open Database"}, "ground_state": {"method": "r²SCAN", "program": "dft", "energy_above_hull_meV_per_atom": 0, "band_gap_eV": 5.49, "magnetic_order": "none"}, "notes_on_the_results": {"notes": ["With 2% less and more volume (steps of 0.02 in ln V), and the shape and atoms relaxed, the pressure changes by +0.67 and −0.57 GPa, which is a bulk modulus of 30.8 GPa. Each 1% of volume changes a by 0.24%, b by 0.62% and c by 0.13%.", "The r²SCAN gap changes by +61 meV when squeezed and by −60 meV when stretched, so dE/d ln V is −3.01 eV and dE/dP is 97.6 meV per GPa.", "The gap stays direct, so the least direct gap has nearly the same slope."]}, "run_times": {"this_property": ["r²SCAN relaxation in a fixed cell, 6 runs (48 atoms, 72 k-points): from 40 s (4 steps) to 1.9 min (6 steps) on 16 vCPUs, summing to 8.2 min.", "r²SCAN single point with band energies, 3 runs (48 atoms, 16 k-points, bands at 68 k-points): 36 to 69 s each on 16 vCPUs (Intel Xeon), summing to 2.5 min.", "Together these used 2.8 vCPU-hours."]}}